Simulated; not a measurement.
{"formula": "In2IrO6", "space_group": "P4_2/mnm", "property": "magnetic ground state among collinear orders", "method": {"name": "r²SCAN", "program": "The DFT code, and the DFT code for spin–orbit coupling, in r²SCAN's locally collinear form", "known_error": "On insulators without a U in our tests, it told rightly whether a magnet has a net moment or is an antiferromagnet in 124 of 135, missed measured ordered moments by 0.4 μB on average, and gave an order to 9 of 22 that really have none. Its competing phases and elements may have used one too. Put on one zero, their energies agreed within 0.13 meV per atom in nine of ten, but about one magnetic run in fifty ended in another state."}, "notes": ["The moments are spins alone, and a site's is that within a sphere whose radius is about 0.4 of its atom's shortest bond. That holds only a third to three quarters of a 4d or 5d ion's spin.", "A label such as O2 counts that element's sites, in the structure's order.", "The values with spin–orbit coupling rest on a further run, with no atom moved and the spins started along c. All the others leave it out.", "The ground state's two gaps alone don't show whether spin–orbit coupling has inverted the bands.", "The magnetic orders were compared without spin–orbit coupling, which is strong on Ir, and can change which is lowest."], "caution": "Some of these results are doubtful; see the notes after them.", "values": {"magnetic_order": "antiferromagnetic", "kind_of_order_is_decided_in_this_method": true, "net_moment_μB_per_formula_unit": 0.0, "site_moments_μB": {"Ir": [0.36, -0.36], "O2": [0.05, -0.05]}, "with_spin_orbit": {"sizes_of_spin_moments_μB": {"Ir": 0.26}}, "without_it_on_the_same_k_points": {"sizes_of_spin_moments_μB": {"Ir": 0.37}}, "list_of_orders": [{"order": "the ground state's order (spins opposed in all of the Ir–Ir pairs at 4.74 Å and half at 5.94 Å)", "energy_meV_per_magnetic_atom": -17.2}, {"order": "spins opposed in half of the Ir–Ir pairs at 4.74 Å and half at 5.94 Å", "energy_meV_per_magnetic_atom": -6.6}, {"order": "parallel spins", "energy_meV_per_magnetic_atom": 0}, {"order": "spins opposed in none of the Ir–Ir pairs at 4.74 Å and half at 5.94 Å", "energy_meV_per_magnetic_atom": 5.5}]}, "structure": {"cell": {"a": 4.741, "c": 9.828}, "sites": [["In", "4e", 0, 0, 0.3317], ["Ir", "2a", 0, 0, 0], ["O", "4f", 0.2787, 0.2787, 0], ["O", "8j", 0.3131, 0.3131, 0.3476]], "relaxed_in": "r²SCAN", "starting_structure": "a calculated one from the Alexandria database"}, "ground_state": {"method": "r²SCAN", "program": "The DFT code, and the DFT code for spin–orbit coupling, in r²SCAN's locally collinear form", "energy_above_hull_meV_per_atom": 62}, "notes_on_the_results": {"notes": ["By their coarse meshes of k-points, the list's energies can be several meV off.", "Spins are opposed in all of the Ir–Ir pairs at 4.74 Å and in half at 5.95 Å. The spins form alternating (110) layers, 3.4 Å apart.", "This is the lowest state found from six collinear starts. The list's distances and energies, per Ir, are from rougher runs with fewer k-points, on the structure relaxed from parallel spins. With the two compared states relaxed and with the full k-points, this state lies 17.8 meV per Ir below parallel spins. The list leaves out further states, from +12.0 up.", "Without a U, the gap in r²SCAN of a compound with moments on an open d shell can be several times too narrow.", "The two runs' gaps are 0.22 eV with the coupling and 0.12 eV without it. The gap with the coupling is given as it stands, so its difference from the ground state's own gap includes the change of PAW data.", "With spin–orbit coupling, Ir's spin density can point many ways within each atom, and r²SCAN has no unique form for that. The run with it takes the locally collinear form, which follows the spin's direction at each point. The gap and Ir's spin can depend strongly on that choice, and on the code. The projected form, which is the DFT code's default and takes only the spin along one axis, tends to give narrower gaps, and the multicollinear form wider ones. None is known to be the most accurate.", "The integral of the spin density's size, whatever its direction, is 1.02 μB per formula unit with the coupling and 1.00 without it."]}}